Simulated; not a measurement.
{"formula": "CaY2Ni4In2", "space_group": "C2/m", "property": "Bader charges", "method": {"name": "r²SCAN, with Bader's analysis of the density", "program": "our DFT code", "known_error": "In our tests on over 100 crystals, our DFT code's and VASP's mean charges of an element differed by 0.01 e in the median, and by about 0.3 e at most, in perchlorates, where our DFT code's match a calculation with all the electrons."}, "notes": ["Sites are numbered by element in the order of the structure's list, and are given only where an element's atoms differ by 0.05 e or more.", "A Bader charge is not an oxidation state: in a salt it's usually smaller, and in an alloy it also counts how the atoms share the space.", "Our own script averages the atoms' charges, and gives any maximum of the density on a bond between two like atoms of a non-metal or metalloid to those atoms.", "Electrons between the atoms, as in an electride, count as an atom's unless the density has a maximum there."], "values": {"mean_charges_e": {"Ca": 1.38, "Y": 1.56, "Ni": -0.92, "In": -0.42}, "charges_of_unlike_sites_e": {"Ni1": -1.07, "Ni2": -0.77}, "mean_basin_volumes_Å3": {"Ca": 14.7, "Y": 16.8, "Ni": 20.0, "In": 24.9}}, "structure": {"cell": {"a": 10.101, "b": 4.233, "c": 8.363, "beta": 95.52}, "sites": [["Ca", "2a", 0, 0, 0], ["Y", "4i", 0.3734, 0, 0.6183], ["Ni", "4i", 0.0806, 0, 0.6144], ["Ni", "4i", 0.2634, 0, 0.919], ["In", "4i", 0.3225, 0, 0.2248]], "relaxed_in": "r²SCAN", "starting_structure": "a calculated one from the Open Quantum Materials Database"}, "ground_state": {"method": "r²SCAN", "program": "our DFT code", "energy_above_hull_meV_per_atom": 97, "magnetic_order": "none"}, "run_times": {"this_property": ["Our DFT code, r²SCAN single point with Bader charges (9 atoms, 480 k-points): 15 s on 16 vCPUs (AMD EPYC)."]}}